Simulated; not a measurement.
{"formula": "KNa3Pa2Se6", "space_group": "C2/m", "property": "electric field gradients and quadrupole couplings", "method": {"name": "r²SCAN+rVV10", "program": "dft", "known_error": "In our tests on 74 crystals, none a known magnet or with a U, 83 quadrupole couplings lay typically 10% from the measured ones, but small ones can be far off, and in four salts with nearly degenerate d orbitals Fe's Mössbauer splittings were mostly 1.6 to 3 times too large."}, "notes": ["The gradients are for atoms at rest. Vzz is the tensor's principal value of largest size. A coupling is the size of eQVzz/h, for the isotope's tabulated quadrupole moment Q (Stone, IAEA, INDC(NDS)-0833, 2021). A site's number counts its element's sites in the structure's order.", "Spin–orbit coupling is left out, which can move the gradients at and beside Pa. In our tests it moved some heavy elements' by next to nothing, and Bi's in Bi₂Se₃ by over half.", "The gradients are those of the magnetic state, whose order, uneven filling of the orbitals or slight distortion can give a site a gradient or an asymmetry that the structure's symmetry forbids. Where it makes a site's atoms differ, the largest is given. An NQR line leaves out the hyperfine field of that order, which would split it.", "The remaining notes are on the crystal's structure and ground state.", "Few compounds of Pa have been made, so a missing competing phase is likelier than usual.", "A partly filled 5f shell has several states in r²SCAN, and a calculation can end in one that is up to 0.1 eV per atom above the lowest, with another gap and another ranking of the magnetic orders.", "r²SCAN puts the filled 5f levels of protactinium too high and the empty ones too low, so the real gap may be much wider than r²SCAN's.", "With spin–orbit coupling a gap in r²SCAN+rVV10 is usually too narrow, so it needn't be nearer the real one than the gap without.", "r²SCAN+rVV10 can choose the wrong magnetic order, or give one to a crystal that really has none."], "caution": "Some of these results are doubtful; see the notes after them.", "structure": {"cell": {"a": 18.273, "b": 4.257, "c": 8.649, "beta": 101.44}, "sites": [["K", "2a", 0, 0, 0], ["Na", "2c", 0, 0, 0.5], ["Na", "4i", 0.3439, 0, 0.1676], ["Pa", "4i", 0.3374, 0, 0.6709], ["Se", "4i", 0.1724, 0, 0.5685], ["Se", "4i", 0.1779, 0, 0.1135], ["Se", "4i", 0.4889, 0, 0.7258]], "relaxed_in": "r²SCAN+rVV10", "starting_structure": "a calculated one from the Alexandria database"}, "values": {"sites": {"K": {"Vzz_1e21_V_per_m2": 1.37, "asymmetry": 0.93, "isotope": "39K", "quadrupole_coupling_size_MHz": 2.0, "highest_NQR_line_MHz": 1.14}, "Na1": {"Vzz_1e21_V_per_m2": 1.0, "asymmetry": 0.12, "Vzz_axis": "towards a neighbouring Se", "isotope": "23Na", "quadrupole_coupling_size_MHz": 2.51, "highest_NQR_line_MHz": 1.26}, "Na2": {"Vzz_1e21_V_per_m2": -0.78, "asymmetry": 0.24, "Vzz_axis": "towards a neighbouring Se", "isotope": "23Na", "quadrupole_coupling_size_MHz": 1.97, "highest_NQR_line_MHz": 0.995}, "Pa": {"Vzz_1e21_V_per_m2": null}, "Se1": {"Vzz_1e21_V_per_m2": -1.59, "asymmetry": 0.33}, "Se2": {"Vzz_1e21_V_per_m2": -2.87, "asymmetry": 0.23}, "Se3": {"Vzz_1e21_V_per_m2": -1.48, "asymmetry": 0.88}}}, "ground_state": {"method": "r²SCAN+rVV10", "program": "dft", "energy_above_hull_meV_per_atom": 60, "magnetic_order": "antiferromagnetic"}, "notes_on_the_results": {"notes": ["In 10²¹ V/m², Vzz comes out as +11.6 (asymmetry 0.93) at Pa. That isn't given as a value, since the f shell may be partly filled, and this calculation can't be relied on for which of its orbitals are filled.", "Where the asymmetry is near 1, Vzz's sign and axis say little.", "The remaining notes are on the crystal's structure and ground state.", "The ground state's moments on protactinium are the spins alone, without the orbital moments that spin–orbit coupling brings. The real moments on protactinium, and their order, may be quite different, or they may vanish.", "The ground state's band edges weren't searched for again with spin–orbit coupling, so its gap with that may be too wide."]}, "run_times": {"this_property": ["r²SCAN+rVV10 single point with electric field gradients (24 atoms, 72 k-points, spin-polarised): 4.0 min on 16 vCPUs (Intel Xeon)."]}}